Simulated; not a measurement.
{"formula": "CsInP2O7", "space_group": "P2_1/c", "property": "band gap", "method": {"name": "HSE06, without phonons or spin–orbit coupling, but for the values that name the coupling", "program": "dft", "known_error": "In our tests on crystals other than halides to which it gave 4 to 6 eV, HSE06 missed 14 measured band gaps by 0.4 eV on average, nearly always too narrow, and 28 edges of absorption by as much, either way."}, "notes": ["Coordinates of k are in the reciprocal axes of the conventional cell."], "structure": {"cell": {"a": 7.756, "b": 10.424, "c": 8.648, "beta": 104.6}, "sites": [["Cs", "4e", 0.1944, 0.1968, 0.0443], ["In", "4e", 0.2382, 0.6012, 0.2577], ["P", "4e", 0.1327, 0.593, 0.8299], ["P", "4e", 0.4274, 0.6291, 0.6834], ["O", "4e", 0.0021, 0.0028, 0.2303], ["O", "4e", 0.0852, 0.7283, 0.7657], ["O", "4e", 0.1512, 0.5811, 0.006], ["O", "4e", 0.3193, 0.6009, 0.5156], ["O", "4e", 0.3249, 0.5575, 0.8007], ["O", "4e", 0.3861, 0.0724, 0.7741], ["O", "4e", 0.4419, 0.7291, 0.2272]], "relaxed_in": "r²SCAN", "starting_structure": "a measured one from the Crystallography Open Database"}, "values": {"band_gap_eV": 5.99, "gap_type": "indirect", "valence_top_at": "zone-boundary point k = (0.5, 0, 0)", "conduction_bottom_at": "Γ", "least_direct_gap_eV": 6.11, "least_direct_gap_at": "Γ", "band_gap_with_spin_orbit_eV": 5.99}, "ground_state": {"method": "r²SCAN", "program": "dft", "energy_above_hull_meV_per_atom": 0, "band_gap_eV": 4.84, "magnetic_order": "none"}, "notes_on_the_results": {"notes": ["Spin–orbit coupling doesn't change the gap in r²SCAN on this structure, and so is taken not to change HSE06's."]}, "run_times": {"this_property": ["HSE06 single point with band energies (44 atoms, 8 k-points, bands at 4 k-points): 31 s on 32 vCPUs (AMD EPYC).", "r²SCAN+SOC single point with band energies (44 atoms, 16 k-points, with a search for the band edges over many further k-points): 44 s on 16 vCPUs (AMD EPYC).", "Together these used 28 vCPU-minutes.", "Of these, the runs added for a study of the band edges with spin–orbit coupling (methods run: r²SCAN+SOC) used 12 vCPU-minutes.", "A calculation may also rest on runs that weren't added for it."]}}